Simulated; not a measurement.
{"formula": "PoO2", "space_group": "Fm-3m", "property": "band gap", "method": {"name": "HSE06, without phonons or spin–orbit coupling, but for the values that name the coupling", "program": "dft", "known_error": "We have no test against measurement on compounds of Po or At, and in our tests on 56 of Tl, Pb or Bi, HSE06 without spin–orbit coupling missed the measured gap by 0.5 eV on average, and was usually too wide."}, "notes": ["HSE06's band edges were sought on its k-mesh, at points where the ground state's bands lie at or near their edges, and where its own levels pointed to a narrower gap. So a place that symmetry doesn't fix is usually taken from those bands, and is only rough.", "The change that spin–orbit coupling makes to the gap is from HSE06 made self-consistent with it.", "In our tests on 16 gaps under 4 eV, HSE06 with the coupling was 0.2 eV narrower than measured on average, and it can be 1 eV narrower in an ionic crystal.", "Coordinates of k are in the reciprocal axes of the conventional cell.", "The remaining notes are on the crystal's structure and ground state.", "A real form can lie above another if it is made at high pressure or temperature. DFT can also misrank two forms, as r²SCAN puts rutile above anatase, and hcp Co above bcc.", "Nearly all the compounds of Po from which the hull is built are copies of like elements' compounds, so a missing competing phase is likelier than usual."], "caution": "The crystal's structure or ground state is in some doubt; see the notes after the results.", "structure": {"cell": {"a": 5.453}, "sites": [["Po", "4a", 0, 0, 0], ["O", "8c", 0.25, 0.25, 0.25]], "relaxed_in": "r²SCAN", "starting_structure": "a measured one from the Crystallography Open Database"}, "values": {"band_gap_eV": 2.58, "gap_type": "indirect", "valence_top_at": "L", "conduction_bottom_at": "near k = (0.56, 0, 0)", "least_direct_gap_eV": 4.19, "least_direct_gap_at": "near k = (0.71, 0, 0)", "band_gap_with_spin_orbit_eV": 1.88, "least_direct_gap_with_spin_orbit_eV": 3.67}, "ground_state": {"method": "r²SCAN", "program": "dft", "energy_above_hull_meV_per_atom": 73, "band_gap_eV": 1.95, "band_gap_with_spin_orbit_eV": 1.33, "magnetic_order": "none"}, "notes_on_the_results": {"notes": ["The remaining notes are on the crystal's structure and ground state.", "Its volume ends 9% smaller than in the measured structure from which it began, which is beyond the usual error.", "The crystal lies 73 meV per atom above another structure of this formula, one built by analogy with a form of TeO₂, in space group Pbca."]}, "run_times": {"this_property": ["HSE06 single point with band energies, 2 runs (3 atoms): 5 s (5×5×5 k-mesh, bands at 3 k-points) and 9 s (6×6×6 k-mesh, bands at 2 k-points) on 16 vCPUs (AMD EPYC).", "HSE06+SOC single point with band energies (3 atoms, 5×5×5 k-mesh, bands at 3 k-points): 25 s on 16 vCPUs (AMD EPYC).", "Together these used 10 vCPU-minutes."]}}